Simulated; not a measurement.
{"formula": "Bi2Mo3O12", "space_group": "P2_1/c", "property": "point defect", "of": {"defect": "Tm on Bi's site", "site": ["Bi", "4e", 0.2634, 0.6329, 0.7562]}, "method": {"name": "r²SCAN supercell at one k-point, searched from several starting structures in PBEsol, relaxed in VASP, given its energies by single points in our DFT code, corrected for its size, and set against HSE06's band edges, with the 4f electrons of Tm held in the core, as many as Tm³⁺ has", "program": "VASP 6.6.1 for the supercells' structures, with our DFT code for their energies, our DFT code for the band edges and the permittivity, and pydefect 0.10.1 for the correction", "known_error": "This sort of defect wasn't checked systematically, but donors' levels deeper than 0.1 eV were 0.4 eV from measured ones on average, and anion vacancies' 0.6 eV; any level at which the 4f shell of Tm gains or loses an electron is missing, and so is any charge that needs one; formation energies were 0.5 eV off for Schottky and Frenkel pairs, nearly all in halides, and a like calculation of neutral oxygen vacancies was 0.8 eV off. All those tests but the oxygen vacancies' had VASP's energies for the supercells, and not our DFT code's. The cells weren't relaxed again in our DFT code, which would usually change the energies only slightly."}, "notes": ["The 4f electrons of Tm are held in the core, so any band edge, level or trapping that they would bring is left out.", "O₂ is taken as no richer than at 1000 K and 1 bar, and all else is at 0 K.", "The remaining notes are on the crystal's structure and ground state.", "With spin–orbit coupling a gap in r²SCAN is usually too narrow, so it needn't be nearer the real one than the gap without."], "caution": "Some of these results are doubtful; see the notes after them.", "structure": {"cell": {"a": 7.709, "b": 11.463, "c": 11.951, "beta": 114.61}, "sites": [["Bi", "4e", 0.09, 0.1294, 0.4181], ["Bi", "4e", 0.2634, 0.6329, 0.7562], ["Mo", "4e", 0.0435, 0.6139, 0.4191], ["Mo", "4e", 0.2601, 0.1321, 0.8006], ["Mo", "4e", 0.4241, 0.6501, 0.1073], ["O", "4e", 0.0444, 0.2087, 0.8007], ["O", "4e", 0.0606, 0.0542, 0.2394], ["O", "4e", 0.1276, 0.2108, 0.0783], ["O", "4e", 0.1345, 0.5493, 0.5777], ["O", "4e", 0.1564, 0.0584, 0.6603], ["O", "4e", 0.2219, 0.6962, 0.1489], ["O", "4e", 0.2319, 0.7043, 0.4328], ["O", "4e", 0.2962, 0.5606, 0.9791], ["O", "4e", 0.3035, 0.0289, 0.9111], ["O", "4e", 0.3754, 0.2069, 0.4284], ["O", "4e", 0.4568, 0.0503, 0.2799], ["O", "4e", 0.4881, 0.185, 0.7973]], "relaxed_in": "r²SCAN", "starting_structure": "a calculated one from the Materials Project"}, "values": {"host_band_gap_eV": 3.68, "stable_charges": [0], "further_charges_may_be_stable": true, "transition_levels": [], "formation_energy_with_fermi_level_at_valence_band_top_eV": {"0": 0.43}, "formation_energy_with_fermi_level_in_mid_gap_eV": 0.43, "growth_for_these_energies": {"favours_the_defect": "most", "chemical_potentials_from_elements_at_0_K_eV": {"Tm": -8.57, "Bi": -1.36}, "in_equilibrium_with": ["solid Bi₂Mo₂O₉ from the Materials Project", "solid Tm₂Mo₄O₁₅ from the Materials Project"]}}, "ground_state": {"method": "r²SCAN", "program": "our DFT code", "energy_above_hull_meV_per_atom": 0, "magnetic_order": "none"}, "notes_on_the_results": {"notes": ["Charges from +2 to −2 were calculated, in a supercell of 136 atoms whose images lie 12.0 Å apart. There, at one mean-value k-point, away from Γ, VASP relaxed 16 defect structures with PBEsol, and then, with r²SCAN, the best at each charge that the defect held. A relaxation stops, often at its first step in the second functional, once it is predicted to gain under 4 meV more in the first or 8 meV in the second, and that gain is counted. One that runs out of steps may have up to 50 meV left. The size correction (after Kumagai and Oba) uses a static permittivity of 18 to 37 by axis. Of two sites it is on the one that is lowest at a charge of 0, by 0.11 eV in PBEsol. Its other charges were started only there, and on another site its levels may differ.", "Aligned by the mean electrostatic potential, HSE06's valence-band top lies 0.47 eV below r²SCAN's, and its conduction-band bottom 0.30 eV above r²SCAN's, whose gap is 2.91 eV with the supercell's settings. These values leave out spin–orbit coupling, which narrows the ground state's gap by 0.17 eV. Unless it is said below, a deep level stays put while those edges move, so its depth changes by that edge's shift.", "The formation energies and levels are from single points in our DFT code with r²SCAN, at the same k-point, on the structures that VASP relaxed: the perfect cell's and the defect's at charges of +2 and 0, and also as the trapped hole distorts it. The elements' energies are our DFT code's too, as the chemical potentials are. The structures, the spins and the orbitals that decide which states count are VASP's. So are r²SCAN's own gap and band edges above. Our DFT code holds the 4f electrons of Tm in the core too, with an f projector that was set by agreement with VASP.", "The charges' crossing (+2/0) lies 0.09 eV above the valence-band top.", "At a charge of 0, it has 7 O at 2.16 to 2.46 Å, where Bi had 6 O at 2.17 to 2.61 Å. At a charge of +2, it has 8 O at 2.23 to 2.47 Å, where Bi had 6 O at 2.17 to 2.61 Å, and lies 0.4 Å off the site, and one O atom has moved 1.1 Å off its site. At a charge of +1 the defect has the localised hole. 62% of its orbital is on one O, with 23% in all on two more O nearby. The first O's 2 bonds to Mo, of 1.84 to 2.35 Å, lengthen by between 0.06 and 0.41 Å, and its bond to Tm, of 2.16 Å, lengthens by 0.11 Å. The O moves 0.37 Å relative to those neighbours.", "These further numbers aren't settled. The distortion that traps the hole costs 1.25 eV, so that its light would peak at 2.31 eV.", "At a charge of +1 no opposite charge draws the hole, and the perfect crystal may trap one about as deeply, as it did in about half of our other such cases. So that charge's energy and levels aren't settled. Whether a charge more positive than 0 is stable isn't known, since that turns on an energy that this method can't give.", "These numbers aren't settled, and are only for information. With the Fermi level at the valence-band top, the formation energy came out at 0.25 eV at a charge of +2 and 0.31 eV at +1. A localised carrier's energy is from an orbital of the distorted cell without it, and moves with its band edge from r²SCAN to HSE06. Counted from the valence-band top, the runs put the level (+2/+1) at 0.06 eV and the level (+1/0) at 0.12 eV.", "An electron that might trap itself beside it wasn't sought. This Tm has no valence electron left to give once the defect's charge is 0, so at +2 the further holes are on the host's atoms, some of which may have formed a new bond. Only the nearest neighbours are listed, so longer bonds may be left out. In such a compound of Bi and Mo, HSE06's gap may be too wide as well as too narrow, and the levels' depths err with it. The edges' error also passes into the formation energies of charged states, and of those with a shallow or localised carrier.", "Another form of this crystal is 1 meV per atom lower, so this one may be unstable to a distortion that this supercell can't hold.", "The remaining notes are on the crystal's structure and ground state.", "The ground state's band edges weren't searched for again with spin–orbit coupling, so its gap with that may be too wide.", "Without spin–orbit coupling, a wide gap in r²SCAN of an oxide of Bi is typically within about 10% of the measured edge of absorption."]}, "run_times": {"this_property": ["Our DFT code, r²SCAN single point, 4 runs: from 19 s (68 atoms, 12 k-points) to 2.3 min (136 atoms, 1 k-point) on 16 vCPUs, summing to 4.8 min.", "Our DFT code, r²SCAN single point (136 atoms, 1 k-point): 36 s on 4 vCPUs (Intel Xeon).", "Our DFT code, HSE06 single point with band energies (68 atoms, 6 k-points, bands at 3 k-points): 7.0 min on 32 vCPUs (AMD EPYC).", "Our DFT code, r²SCAN single point with band energies (68 atoms, 24 k-points, bands at 4 k-points): 31 s on 16 vCPUs (AMD EPYC).", "Our DFT code, r²SCAN single point with band energies (68 atoms, 24 k-points, bands at 12 k-points): 2.9 min on 4 vCPUs (Intel Xeon).", "Our DFT code, r²SCAN DFPT Γ-point phonons, permittivity and Born charges with their ground state (68 atoms, 20 k-points, further k-points of its own for the field's response): 13 min on 16 vCPUs (AMD EPYC).", "pydefect, finite-size charge corrections, 22 runs: 2 to 12 s each on 4 vCPUs (AMD EPYC), summing to 94 s.", "Its runs, timed or not, include those on the perfect crystal, and any on an element, but not those behind its hull of competing phases."]}}